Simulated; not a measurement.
{"formula": "VRhAs", "space_group": "Pnma", "property": "lattice thermal conductivity", "of": {"temperature_K": 600}, "method": {"name": "the phonons' Boltzmann equation with three-phonon, four-phonon and isotope scattering but none by spins, and wave-like tunnelling between branches, on forces from r²SCAN", "program": "The DFT code, phono3py 4.13 and FourPhonon 1.3, with our own scripts for the force constants", "known_error": "In our test of r²SCAN near 300 K on 44 crystals that are bonded in three dimensions, it lay typically 13% above single crystals' measured values and 50% above polycrystals', and one in ten was off by a factor of 2. None of those was a metal or a magnet, or held hydrogen."}, "notes": ["The crystal is taken as perfectly ordered, and any mixing of its elements on one kind of site, as in a solid solution, would usually lower the conductivity, and greatly if their masses differ widely.", "The conductivity is a mean over directions, for the perfect lattice as it is at 0 K, whether or not that survives to this temperature.", "The force constants were fitted to the forces in 118 randomly displaced supercells, without the long-range forces of Born charges, for which the crystal's gap in r²SCAN is too narrow.", "The forces are those of the antiferromagnetic state that was calculated, at 0 K. Heat that the spins carry is left out, and so is their scattering of phonons. That scattering would lower the lattice's part, above all where the spins are disordered. In our test at 300 K, MnF₂, MnO and MnTe, and NiO and Fe₂O₃ with a U, came out at 0.7 to 1.4 times their measured conductivities, but Cr₂O₃ at 3.4 times.", "The strongest bonds set the cubic forces' share, which says little of a loosely held atom.", "The carriers' medians are weighted by the heat that each mode carries, and that of the free path needn't be the product of the other two. These medians follow whichever modes still carry the heat, so more scattering can raise them.", "Branches are counted from the lowest at each wavevector.", "The phonons' mesh has 637 wavevectors, and a listed mode's share of the heat is that of all its equivalent wavevectors together. The modes nearest Γ also stand for the longer waves that the mesh misses, so their shares, and those of the lowest frequencies, depend on the mesh.", "Tunnelling between branches is in the conductivity, and is left out of the shares of the heat and of the medians.", "The grains' walls are taken to scatter every phonon. The values by axis within one grain have the bulk crystal's tunnelling.", "The heat capacity and the diffusivity too are the vibrations' alone.", "Wavevectors q are in the reciprocal axes of the conventional cell.", "The remaining notes are on the crystal's structure and ground state.", "r²SCAN can choose the wrong magnetic order, or give one to a crystal that really has none."], "caution": "The crystal's structure or ground state is in some doubt; see the notes after the results.", "values": {"conductivity_W_per_m_K": 3.8, "conductivity_by_axis_W_per_m_K": {"a": 3.6, "b": 4.0, "c": 3.8}, "isotopically_pure_conductivity_W_per_m_K": 3.8, "conductivity_in_100_nm_grains_W_per_m_K": 2.9, "conductivity_by_axis_within_one_100_nm_grain_W_per_m_K": {"a": 2.7, "b": 3.2, "c": 2.9}, "frequency_below_which_heat_is_carried_in_100_nm_grains_cm-1": {"50%": 85, "90%": 174}, "percent_of_heat_by_the_lowest_three_branches_in_100_nm_grains": 62, "lattice_thermal_diffusivity_mm2_per_s": 1.4, "isochoric_heat_capacity_MJ_per_m3_K": 2.77, "heat_carriers": {"median_free_path_nm": 16, "median_speed_km_per_s": 2.9, "median_lifetime_ps": 5.0, "percent_of_heat_capacity_that_carries_half_the_heat": 1.1}, "frequency_below_which_heat_is_carried_cm-1": {"50%": 72, "90%": 157}, "percent_of_heat_by_frequency_cm-1": {"0 to 40": 23, "40 to 60": 19, "60 to 80": 13, "80 to 100": 15, "100 to 120": 10, "120 to 140": 5, "140 to 160": 4, "160 to 180": 3, "180 to 200": 3, "over 200": 4}, "percent_of_heat_by_branch": {"1": 26, "2": 17, "3": 27, "4": 5, "5": 6, "6": 2, "7 to 36": 17}, "modes_that_carry_the_most_heat": [{"branch": 3, "at": "q = (1/7, 0, 0)", "equivalent_wavevectors": 2, "frequency_cm-1": 39, "speed_km_per_s": 5.1, "lifetime_ps": 32, "percent_of_heat": 3.5}, {"branch": 3, "at": "q = (0, 1/13, 0)", "equivalent_wavevectors": 2, "frequency_cm-1": 38, "speed_km_per_s": 5.6, "lifetime_ps": 28, "percent_of_heat": 3.1}, {"branch": 3, "at": "q = (1/7, 0, 1/7)", "equivalent_wavevectors": 4, "frequency_cm-1": 57, "speed_km_per_s": 5.5, "lifetime_ps": 13, "percent_of_heat": 2.7}, {"branch": 3, "at": "q = (0, 0, 1/7)", "equivalent_wavevectors": 2, "frequency_cm-1": 40, "speed_km_per_s": 6.0, "lifetime_ps": 21, "percent_of_heat": 2.6}, {"branch": 3, "at": "q = (0, 1/13, 1/7)", "equivalent_wavevectors": 4, "frequency_cm-1": 54, "speed_km_per_s": 5.6, "lifetime_ps": 12, "percent_of_heat": 2.3}, {"branch": 3, "at": "q = (1/7, 1/13, 1/7)", "equivalent_wavevectors": 8, "frequency_cm-1": 68, "speed_km_per_s": 5.3, "lifetime_ps": 5.8, "percent_of_heat": 1.9}, {"branch": 1, "at": "q = (1/7, 1/13, 0)", "equivalent_wavevectors": 4, "frequency_cm-1": 28, "speed_km_per_s": 2.8, "lifetime_ps": 35, "percent_of_heat": 1.8}, {"branch": 2, "at": "q = (0, 0, 1/7)", "equivalent_wavevectors": 2, "frequency_cm-1": 21, "speed_km_per_s": 3.2, "lifetime_ps": 47, "percent_of_heat": 1.7}], "heat_capacity_weighted_anharmonic_linewidth_percent_of_frequency": 1.8, "cubic_forces_at_classical_thermal_displacements_percent_of_harmonic": 25, "four_phonon_percent_of_heat_carrying_phonons_scattering": 7, "tunnelling_percent_of_conductivity": 5}, "structure": {"cell": {"a": 6.254, "b": 3.879, "c": 7.267}, "sites": [["V", "4c", 0.0299, 0.25, 0.1787], ["Rh", "4c", 0.1461, 0.25, 0.5633], ["As", "4c", 0.2538, 0.25, 0.8781]], "relaxed_in": "r²SCAN", "starting_structure": "a calculated one from the Materials Project"}, "ground_state": {"method": "r²SCAN", "program": "dft", "energy_above_hull_meV_per_atom": 0, "magnetic_order": "antiferromagnetic"}, "notes_on_the_results": {"notes": ["The conductivity would be 8% higher without four-phonon scattering, and unchanged in the relaxation-time approximation.", "Our own correction for the longest sound waves, which phono3py's mesh samples poorly, gives 12% of the conductivity.", "Tunnelling isn't calculated again for the mean values without four-phonon scattering, with one isotope of each element and in grains, but is held at 0.19 W/(m K).", "By the fitted force constants, the lowest optical mode at Γ is 96 cm⁻¹, moving the atoms mostly along b, with 71% of its kinetic energy on Rh and 29% on As; and the lowest mode of the waves that double the cell, at q = (0, 0, 1/2), is 63 cm⁻¹, moving the atoms mostly along b, with 52% of its kinetic energy on Rh, 31% on As and 18% on V.", "A separate calculation of its harmonic spectrum, by frozen waves, found no imaginary mode at its own wavevectors.", "The remaining notes are on the crystal's structure and ground state.", "Calculated moments can open a gap as narrow as this crystal's in one that is really a metal, as r²SCAN's do in TaSe₂, though a real gap may also be wider."]}, "run_times": {"this_property": ["Drawing of randomly displaced supercells: 2 s on 4 vCPUs (AMD EPYC).", "r²SCAN single point, 122 runs (spin-polarised): from 44 s (36 atoms, 36 k-points) to 7.7 min (60 atoms, 4×4×4 k-mesh) on 16 vCPUs, summing to 4.0 h.", "phono3py and FourPhonon, phonon Boltzmann transport with three-phonon scattering and randomly sampled four-phonon processes, after a fit of force constants to given forces (12 atoms, 637 three-phonon q-points): 4.2 min on 16 vCPUs (AMD EPYC).", "Together these used 65 vCPU-hours."]}}